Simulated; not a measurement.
{"formula": "ZnCl2", "space_group": "Pna2_1", "property": "Pockels effect", "method": {"name": "r²SCAN perturbation theory for χ⁽²⁾, the Raman tensors and the Born charges, and r²SCAN+rVV10 finite displacements for the vibrations at Γ, in a clamped cell at 0 K and at low optical frequency", "program": "The DFT code, with our own scripts for combining those by Veithen, Gonze and Ghosez's formula", "known_error": "In our tests on ten bulk crystals with gaps over 1.5 eV in r²SCAN, a main entry was typically 16% from the measured one and 0.6 to 1.3 times it, but three or four times off against films of AlN and GaN, and other entries were rougher."}, "notes": ["r is in Voigt's notation, with x, y and z along a, b and c. Symmetry gives the entries that aren't listed, and all change sign in the inverted crystal.", "Each largest value is over all polarisations of the light and directions of the field. The field's sense, which isn't given, is the one that makes r positive, and its parts' signs follow that.", "A field E changes the refractive index n by −n³rE/2.", "The remaining notes are on the crystal's structure and ground state.", "The gap of a halide in r²SCAN+rVV10 is typically 25 to 35% too narrow, by our tests."], "values": {"largest_r_pm_per_V": 2.39, "largest_n3r_pm_per_V": 12.5, "largest_n3r_over_the_permittivity_along_the_field_pm_per_V": 2.3, "of_the_largest_r": {"light_polarised": "along c", "field": "along c", "electrons_part_pm_per_V": 0.67, "ions_part_pm_per_V": 1.71, "clamped_permittivity_along_the_field": 5.42, "vibrations_that_give_most": [{"frequency_cm-1": 106, "part_pm_per_V": 1.46, "kinetic_energy": "53% on Zn and 47% on Cl"}, {"frequency_cm-1": 89, "part_pm_per_V": 0.49, "kinetic_energy": "61% on Cl and 39% on Zn"}]}, "r_pm_per_V": {"r33": -2.39, "r23": 1.65, "r51": 1.54, "r13": 1.3, "r42": 0.83}, "electrons_parts_pm_per_V": {"r33": -0.67, "r23": 0.34, "r51": 0.38, "r13": 0.38, "r42": 0.33}, "ions_parts_pm_per_V": {"r33": -1.71, "r23": 1.31, "r51": 1.16, "r13": 0.91, "r42": 0.5}, "refractive_indices_for_light_polarised": {"along a": 1.732, "along b": 1.714, "along c": 1.735}}, "measured": ["Measured on ZnCl2 (phase not stated): refractive index 1.687 (single crystal, at 589 nm, in the basal plane, 298 K).", "Measured on ZnCl2 (α, I-42d): refractive index 1.713 (at 589 nm, along c).", "Measured on ZnCl2 (phase not stated): refractive index 1.687 (single crystal, at 589.3 nm, in the basal plane, birefringent uniaxial form).", "Measured on ZnCl2 (phase not stated): refractive index 1.713 (at 589 nm, along c, hexagonal crystals).", "Measured on ZnCl2 (phase not stated): refractive index 1.681 (at 589 nm, in the basal plane, hexagonal crystals)."], "structure": {"cell": {"a": 6.367, "b": 7.518, "c": 6.055}, "sites": [["Zn", "4a", 0.0839, 0.125, 0], ["Cl", "4a", 0.0751, 0.1259, 0.3755], ["Cl", "4a", 0.0807, 0.6268, 0.3744]], "relaxed_in": "r²SCAN+rVV10", "starting_structure": "a calculated one from the Materials Project"}, "ground_state": {"method": "r²SCAN+rVV10", "program": "dft", "energy_above_hull_meV_per_atom": 0, "magnetic_order": "none"}, "notes_on_the_results": {"notes": ["The electrons' response keeps r²SCAN's own gap, which is about 4.7 eV on its k-mesh, though a mesh can miss the band edges. The cell is clamped, as above its acoustic resonances, so the part that a piezoelectric strain adds is left out.", "The product n³r is largest for about the same light and field as r.", "The ratio of n³r to the clamped permittivity along the field is largest for about the same light and field as r."]}, "run_times": {"this_property": ["r²SCAN DFPT Raman tensors and χ⁽²⁾ with their ground state (12 atoms, 18 k-points, 48-point k-mesh for the density and further k-points of its own for the field's response): 98 s on 16 vCPUs (Intel Xeon).", "r²SCAN+rVV10 finite-difference Γ-point phonons with their ground state (12 atoms, 36 k-points): 81 s on 16 vCPUs (Intel Xeon).", "r²SCAN DFPT permittivity and Born charges with their ground state (12 atoms, 36 k-points, further k-points of its own for the field's response): 17 s on 16 vCPUs (Intel Xeon).", "Together these used 52 vCPU-minutes."]}}